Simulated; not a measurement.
{"formula": "Pb6Se5", "space_group": "C2/m", "property": "Seebeck coefficient against doping and temperature", "of": {"carriers": "electrons"}, "method": {"name": "Boltzmann equation at a constant relaxation time, on HSE06's bands with spin–orbit coupling, as our own script fitted them to its levels and r²SCAN's", "program": "The DFT code and BoltzTraP2 26.3.1", "known_error": "In our tests on five undoped semimetals at 300 K, it had the wrong sign in two, and missed the measured coefficients by 8 to 79 μV/K, while it gave another, Fe₂VAl, a false gap of about 1 eV. In later tests with the DFT code on ScAs and WSi₂, whose bands overlap by over 1 eV, it had the right signs, and missed their small coefficients by up to 7 μV/K. Our only test on a doped crystal whose bands overlap by over 0.1 eV in r²SCAN was Cu₃SbSe₄, which is really a semiconductor, and there it missed measured coefficients by up to 370 μV/K."}, "notes": ["BoltzTraP2 interpolated the bands from 801 k-points that symmetry leaves distinct, and misses further points near the edges by about 6 meV.", "Each mass is that of one parabolic band with as many electrons and the same conductivity or Seebeck coefficient. Those are of the electrons alone, and count the undoped crystal's own among them.", "The values without an axis are for grains of all orientations side by side. In so low a symmetry the axes are the conductivity's principal ones, which are found anew at each doping and temperature.", "While one sign of carrier conducts, the coefficient depends on how the relaxation time changes with energy, and not on its length. The second set of values has scattering in proportion to the density of states, which in doped crystals missed measurements by more, nearly always falling short, and sometimes had the wrong sign. Among undoped semimetals it had the measured sign in CoSi, NbP, NbAs, TaAs and ScAs, but on r²SCAN's bands not in Fe₂VAl.", "Doping only moves the Fermi level in the static crystal's bands, which is crude at 10²¹ per cm³. Phonon drag and polarons are left out, and whether the crystal can be so doped or so heated isn't calculated."], "caution": "Some of these results are doubtful; see the notes after them.", "structure": {"cell": {"a": 7.348, "b": 12.75, "c": 7.431, "beta": 109.3}, "sites": [["Pb", "4i", 0.2624, 0, 0.7514], ["Pb", "8j", 0.2341, 0.3424, 0.736], ["Se", "2a", 0, 0, 0], ["Se", "4g", 0, 0.3239, 0], ["Se", "4h", 0, 0.1653, 0.5]], "relaxed_in": "r²SCAN+rVV10", "starting_structure": "a calculated one from the Alexandria database"}, "values": {"net_doping_per_cm3": [1e+18, 1e+19, 1e+20, 1e+21], "seebeck_coefficient_microvolt_per_K": {"300 K": [-15, -16, -25, -33], "600 K": [-15, -16, -26, -49], "900 K": [-10, -11, -18, -47]}, "seebeck_coefficient_with_scattering_by_density_of_states_microvolt_per_K": {"300 K": [13, 13, 8, -4], "600 K": [18, 17, 15, 0], "900 K": [20, 20, 19, 9]}, "seebeck_coefficient_by_axis_microvolt_per_K": {"best conducting": {"300 K": [40, 39, -31, -36], "600 K": [70, 69, 39, -57], "900 K": [82, 81, 70, -63]}, "second": {"300 K": [-41, -42, 19, -37], "600 K": [-59, -60, -39, -61], "900 K": [-63, -63, -58, -72]}, "third": {"300 K": [-69, -69, -68, -11], "600 K": [-97, -98, -98, 4], "900 K": [-101, -101, -102, 34]}}, "conductivity_over_relaxation_time_1e18_per_ohm_m_s": {"300 K": [42, 42, 45, 87], "600 K": [50, 51, 52, 83], "900 K": [60, 60, 60, 80]}, "conductivity_over_relaxation_time_by_axis_1e18_per_ohm_m_s": {"best conducting": {"300 K": [52, 51, 49, 120], "600 K": [64, 63, 59, 110], "900 K": [78, 77, 73, 100]}, "second": {"300 K": [42, 42, 45, 110], "600 K": [49, 49, 53, 100], "900 K": [56, 56, 59, 91]}, "third": {"300 K": [33, 34, 41, 36], "600 K": [39, 39, 44, 41], "900 K": [45, 45, 49, 49]}}, "undoped_seebeck_coefficient_microvolt_per_K": {"300 K": -15, "600 K": -15, "900 K": -10}, "undoped_seebeck_coefficient_with_scattering_by_density_of_states_microvolt_per_K": {"300 K": 13, "600 K": 18, "900 K": 20}, "undoped_seebeck_coefficient_by_axis_microvolt_per_K": {"best conducting": {"300 K": 40, "600 K": 70, "900 K": 82}, "second": {"300 K": -41, "600 K": -59, "900 K": -63}, "third": {"300 K": -69, "600 K": -97, "900 K": -101}}, "undoped_conductivity_over_relaxation_time_1e18_per_ohm_m_s": {"300 K": 42, "600 K": 50, "900 K": 60}, "undoped_conductivity_over_relaxation_time_by_axis_1e18_per_ohm_m_s": {"best conducting": {"300 K": 52, "600 K": 64, "900 K": 78}, "second": {"300 K": 42, "600 K": 49, "900 K": 56}, "third": {"300 K": 33, "600 K": 39, "900 K": 45}}, "undoped_carriers_of_each_sign_per_cm3": {"300 K": 1.8e+20, "600 K": 2.5e+20, "900 K": 3.4e+20}, "fermi_level_above_the_conduction_band_bottom_eV": {"300 K": [0.18, 0.19, 0.21, 0.34], "600 K": [0.18, 0.18, 0.19, 0.33], "900 K": [0.16, 0.17, 0.18, 0.31]}, "conductivity_mass_in_electron_masses": {"300 K": [0.27, 0.27, 0.28, 0.36], "600 K": [0.31, 0.31, 0.31, 0.4], "900 K": [0.37, 0.37, 0.37, 0.46]}, "seebeck_mass_in_electron_masses": {"300 K": [1.2, 1.2, 1.3, 1.4], "600 K": [1.2, 1.2, 1.2, 1.2], "900 K": [1.2, 1.2, 1.2, 1.1]}, "highest_power_factor_over_relaxation_time_1e10_W_per_m_K2_s": {"300 K": 9.8, "600 K": 20, "900 K": 18}, "doping_at_that_power_factor_per_cm3": {"300 K": 8e+20, "600 K": 9e+20, "900 K": 1e+21}, "seebeck_coefficient_at_that_power_factor_microvolt_per_K": {"300 K": -35, "600 K": -51, "900 K": -47}, "overlap_of_these_bands_eV": 0.6}, "ground_state": {"method": "r²SCAN+rVV10", "program": "dft", "energy_above_hull_meV_per_atom": 110, "magnetic_order": "none"}, "notes_on_the_results": {"notes": ["The bands are r²SCAN's, corrected by a fit to HSE06's own levels at 38 k-points. Near the edges the fit misses a point that is left out of it by about 4 meV, on average.", "The bands have an overlap of 0.60 eV, against an overlap of 0.53 eV in r²SCAN with spin–orbit coupling. A narrow gap or an overlap can change much with the method, and these results with it. HSE06 was made self-consistent on a thin k-mesh, which can widen a narrow gap by about 0.05 eV.", "Within 0.3 eV of their bottom, the conduction bands have minima at a point near k = (0.15, 0.98, 0.33) (2 valleys), at a point near k = (0.47, 0, −0.45) (2 valleys, 0.19 eV higher) and at a point near k = (0, 0.3, 0) (2 valleys, 0.23 eV higher). Here k is in the reciprocal axes of the conventional cell. Valleys with a barrier of under 15 meV between them count as one.", "If the real crystal has a gap, even HSE06 may leave it too narrow or closed, since the structure was relaxed without one, which can move the bonds that set it.", "The undoped crystal's own electrons and holes change the coefficient by 10 μV/K or more up to 10²⁰ per cm³ at 300 K, up to 10²¹ at 600 K and up to 10²¹ at 900 K, and the second set's often at heavier doping and lower temperature too. Those values hang on the overlap, and on giving electrons and holes the same relaxation time.", "The undoped values hang on the overlap, and the coefficient above all on the assumption that electrons and holes have the same relaxation time. At 300, 600 and 900 K the two sets disagree even in its sign, so the bands alone don't settle it.", "The highest power factor is sought among the dopings of 10¹⁷ to 10²¹ per cm³ that give the coefficient the carriers' own sign, and leave the Fermi level within 0.5 eV of the overlap. At 900 K it is still rising at one of those limits. At 300, 600 and 900 K its coefficient is under 100 μV/K in size, so the carriers' own conduction of heat would leave a poor thermoelectric.", "The remaining notes are on the crystal's structure and ground state.", "Spin–orbit coupling takes the ground state's density of states at the Fermi level from 0.08 to 0.15 per eV per atom."]}, "run_times": {"this_property": ["r²SCAN single point, 3 runs (11 atoms): from 4 s (3×3×3 k-mesh) to 79 s (288 k-points) on 4 vCPUs, summing to 1.9 min.", "r²SCAN single point with band energies, 3 runs (11 atoms, 135 k-points): from 12 s (bands at 34 k-points) to 82 s (bands at 241 k-points) on 4 vCPUs, summing to 2.4 min.", "r²SCAN+SOC single point with band energies, 13 runs (11 atoms, 180 k-points): from 37 s (bands at 8 k-points) to 75 s (bands at 87 k-points) on 16 vCPUs (AMD EPYC), summing to 13 min.", "Gaussian-process model of a hybrid's correction to the bands, 3 runs: 2 s each on 4 vCPUs (AMD EPYC), summing to 6 s.", "HSE06+SOC single point with band energies, 4 runs (11 atoms, 18 k-points, light settings): from 64 s (bands at 6 k-points) to 75 s (bands at 9 k-points) on 32 vCPUs (AMD EPYC), summing to 4.6 min.", "BoltzTraP2, band interpolation and Boltzmann transport (11 atoms, 8 bands, 801 irreducible k-points): 26 s on 4 vCPUs (AMD EPYC).", "BoltzTraP2, band interpolation and search for valleys (11 atoms, 8 bands, 801 irreducible k-points): 22 s on 4 vCPUs (AMD EPYC).", "Together these used 6.3 vCPU-hours."]}}